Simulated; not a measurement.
{"formula": "Bi3Al5O12", "space_group": "Ia-3d", "property": "point defect", "of": {"defect": "Pb on Bi's site"}, "method": {"name": "HSE06 supercell at one k-point, with the atoms held where r²SCAN left them after a search in PBEsol, and corrected for its size", "program": "VASP 6.6.1, with our DFT code for the band gap and the permittivities, and pydefect 0.10.1 for the correction", "known_error": "Only two deep acceptors' levels were checked, which were 0.06 and 0.13 eV deeper than measured; it binds localised holes less deeply than our study in r²SCAN, by up to 2 eV in the widest gaps."}, "notes": ["Charges from +1 to −1 were calculated, in a supercell of 80 atoms whose images lie 10.6 Å apart. There, at one mean-value k-point, away from Γ, VASP relaxed nine defect structures with PBEsol, and then, with r²SCAN, the best at each charge that the defect held. A relaxation stops, often at its first step in the second functional, once it is predicted to gain under 4 meV more in the first or 8 meV in the second, and that gain is counted. One that runs out of steps may have up to 50 meV left. The size correction (after Kumagai and Oba) uses a static permittivity of 35.", "Spin–orbit coupling is left out, and could move a level in the 6p shell of Pb by half an eV or more, though hardly one in its 6s shell.", "Only the nearest neighbours are listed, so longer bonds may be left out.", "In such a compound of Bi, HSE06's gap may be too wide as well as too narrow, and the levels' depths err with it.", "The remaining notes are on the crystal's structure and ground state.", "With spin–orbit coupling a gap in r²SCAN is usually too narrow, so it needn't be nearer the real one than the gap without."], "caution": "Some of these results are doubtful; see the notes after them.", "values": {"host_band_gap_eV": 4.36, "stable_charges": [1, -1], "further_charges_may_be_stable": true, "transition_levels": [{"charges": "+1/-1", "above_valence_band_eV": 1.07, "below_conduction_band_eV": 3.3}]}, "structure": {"cell": {"a": 12.269}, "sites": [["Bi", "24c", 0.125, 0, 0.25], ["Al", "16a", 0, 0, 0], ["Al", "24d", 0.375, 0, 0.25], ["O", "96h", 0.0343, 0.0464, 0.6468]], "relaxed_in": "r²SCAN", "starting_structure": "a calculated one from the Alexandria database"}, "ground_state": {"method": "r²SCAN", "program": "our DFT code", "energy_above_hull_meV_per_atom": 59, "magnetic_order": "none"}, "notes_on_the_results": {"notes": ["VASP then ran HSE06 on four of the defect's structures and on the perfect cell, with the atoms held. Those are the states that were stable in r²SCAN or might become so, and the hybrid hasn't tested any other charge. The valence-band top is the perfect cell's highest level, moved by r²SCAN's step from its k-point to the true top, and the gap of 4.4 eV is HSE06's by our DFT code. These values leave out spin–orbit coupling, which narrows the ground state's gap by 0.53 eV.", "As the Fermi level rises through the gap, the defect's charge goes from +1 to −1. (+1/−1) lies 1.07 eV above the valence-band top and 3.30 eV below the conduction-band bottom. It takes more than one electron at once, but there the charge 0 lies 0.03 eV higher, so near that a negative U isn't shown.", "Counting from the valence-band top, the study from r²SCAN's energies, in the same gap, has (+1/0) unsettled at 0.98 eV; (0/−1) at 1.29 eV. That study's energy at a charge of 0 isn't plain r²SCAN's, whose self-interaction tends to spread a carrier. The trapped hole's energy is taken from its orbital, as calculated in the same structure without that carrier.", "At a charge of −1, it has 8 O at 2.49 to 2.63 Å, where Bi had 8 O at 2.40 to 2.55 Å. At a charge of +1, it has 8 O at 2.26 to 2.50 Å, where Bi had 8 O at 2.40 to 2.55 Å.", "With self-interaction taken out, the study in r²SCAN traps a hole 1.29 eV from the valence-band top, at a charge of 0. Methods can differ by half an eV or more on such a carrier, even on one structure.", "The remaining notes are on the crystal's structure and ground state.", "The ground state's band edges weren't searched for again with spin–orbit coupling, so its gap with that may be too wide.", "Without spin–orbit coupling, a wide gap in r²SCAN of an oxide of Bi is typically within about 10% of the measured edge of absorption."]}, "run_times": {"this_property": ["Our DFT code, r²SCAN single point (80 atoms, 3×3×3 k-mesh): 10 s on 16 vCPUs (AMD EPYC).", "Our DFT code, HSE06 single point (80 atoms, 2×2×2 k-mesh): 2.2 min on 32 vCPUs (AMD EPYC).", "Our DFT code, r²SCAN single point with band energies (80 atoms, 3×3×3 k-mesh, bands at 4 k-points): 12 s on 16 vCPUs (AMD EPYC).", "Our DFT code, r²SCAN DFPT Γ-point phonons, permittivity and Born charges with their ground state (80 atoms, 3×3×3 k-mesh, further k-points of its own for the field's response): 4.6 min on 16 vCPUs (AMD EPYC).", "pydefect, finite-size charge corrections, 17 runs: 2 to 3 s each on 4 vCPUs, summing to 39 s.", "Its runs, timed or not, include those on the perfect crystal, and the semilocal search for the defect's structures."]}}